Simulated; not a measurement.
{"formula": "Na2BeB2O5", "space_group": "C2/c", "property": "band gap under pressure", "method": {"name": "r²SCAN, from cells of slightly less and more volume with the shape and atoms relaxed, at 0 K", "program": "dft", "known_error": "In our tests of r²SCAN on nine mostly stiff crystals without moments, the gap's dE/d ln V was on average 1.0 eV from the measured one and its dE/dP 7 meV per GPa, though a soft crystal's error per GPa can be many times that."}, "notes": ["The remaining notes are on the crystal's structure and ground state.", "The gap in r²SCAN is typically 20 to 30% too narrow, by our tests."], "structure": {"cell": {"a": 5.782, "b": 8.143, "c": 8.868, "beta": 100.28}, "sites": [["Na", "8f", 0.0148, 0.1948, 0.0749], ["Be", "4e", 0, 0.7904, 0.25], ["B", "8f", 0.1652, 0.4928, 0.6768], ["O", "4e", 0, 0.4267, 0.25], ["O", "8f", 0.1559, 0.3277, 0.6588], ["O", "8f", 0.1697, 0.0888, 0.8722]], "relaxed_in": "r²SCAN", "starting_structure": "a measured one from the Crystallography Open Database"}, "values": {"gap_slope_with_pressure_meV_per_GPa": 141, "gap_slope_with_log_volume_eV": -6.55, "least_direct_gap_slope_with_log_volume_eV": -6.95, "hydrostatic_bulk_modulus_GPa": 46.6}, "ground_state": {"method": "r²SCAN", "program": "dft", "energy_above_hull_meV_per_atom": 0, "band_gap_eV": 5.62, "magnetic_order": "none"}, "notes_on_the_results": {"notes": ["With 2% less and more volume (steps of 0.02 in ln V), and the shape and atoms relaxed, the pressure changes by +0.99 and −0.87 GPa, which is a bulk modulus of 46.6 GPa. Each 1% of volume changes a by 0.33%, b by 0.01% and c by 0.52%, and the angles too.", "The r²SCAN gap changes by +132 meV when squeezed and by −130 meV when stretched, so dE/d ln V is −6.55 eV and dE/dP is 140.5 meV per GPa.", "The least direct gap changes by +135 meV when squeezed and by −143 meV when stretched, so its dE/d ln V is −6.95 eV and its dE/dP is 149.1 meV per GPa."]}, "run_times": {"this_property": ["r²SCAN relaxation in a fixed cell, 7 runs (20 atoms, 216 k-points): from 12 s (1 step) to 39 s (5 steps) on 16 vCPUs (AMD EPYC), summing to 2.5 min.", "r²SCAN single point with band energies, 3 runs (20 atoms, bands at 54 k-points): from 6 s (42 k-points) to 8 s (48 k-points) on 16 vCPUs (AMD EPYC), summing to 20 s.", "Together these used 46 vCPU-minutes."]}}